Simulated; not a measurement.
{"formula": "Mg2AuSn", "space_group": "P4/mmm", "property": "Mössbauer parameters", "of": {"nucleus": "119Sn"}, "method": {"name": "r²SCAN", "program": "dft", "known_error": "In our tests its isomer shifts missed 27 measured ones by 0.12 mm/s on average, and its splittings were typically a quarter off, and too large for tin(II)."}, "notes": ["The parameters are for atoms at rest. Velocities are for the γ ray of 23.87 keV. The splitting has the sign of eQVzz, for the excited level's tabulated quadrupole moment Q of −132 mb (Stone, IAEA, INDC(NDS)-0833, 2021).", "The isomer shift is against CaSnO₃ or SnO₂, from the density at the nucleus by a straight line that is fitted to the measured shifts of 27 sites. How well it ranks similar crystals hasn't been tested.", "Spin–orbit coupling is left out, which can move the gradients at and beside Au and Sn. In our tests it moved some heavy elements' by next to nothing, and Bi's in Bi₂Se₃ by over half."], "values": {"sites": {"Sn": {"isomer_shift_mm_per_s": 2.5, "quadrupole_splitting_mm_per_s": 0.44, "Vzz_1e21_V_per_m2": -5.36, "asymmetry": 0, "Vzz_axis": "along c"}}}, "structure": {"cell": {"a": 3.274, "c": 7.695}, "sites": [["Mg", "2g", 0, 0, 0.2077], ["Au", "1c", 0.5, 0.5, 0], ["Sn", "1d", 0.5, 0.5, 0.5]], "relaxed_in": "r²SCAN", "starting_structure": "a calculated one from the Alexandria database"}, "ground_state": {"method": "r²SCAN", "program": "dft", "energy_above_hull_meV_per_atom": 86, "magnetic_order": "none"}, "notes_on_the_results": {"notes": ["At Sn, a coarser mesh of k-points changes the quadrupole splitting by 0.04 mm/s.", "By Löwdin's projections, Sn's valence shell holds 1.75 s and 3.30 p electrons, of which the p orbital along the axis of Vzz holds 1.33 electrons, and the two across it 0.98 each on average. These counts move charge from anions to cations, so they compare only between sites with like neighbours, and to about 0.03 electron. In our tests such counts followed large changes of a gradient, but not always those of about 10%. In a few test crystals an s electron was worth about +3.6 mm/s of shift, and a p electron −0.4."]}, "run_times": {"this_property": ["r²SCAN single point with electric field gradients (4 atoms, 11,560 k-points): 16 s on 16 vCPUs (Intel Xeon).", "r²SCAN single point with electric field gradients (4 atoms, 4,732 k-points): 19 s on 4 vCPUs (AMD EPYC).", "r²SCAN single point (4 atoms, 2,400 k-points): 17 s on 4 vCPUs (AMD EPYC).", "Together these used 6.7 vCPU-minutes."]}}